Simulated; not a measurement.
{"formula": "C8H20Cl4MoO2", "space_group": "P2_1/c", "property": "Bader charges", "method": {"name": "r²SCAN+rVV10, with Bader's analysis of the density", "program": "our DFT code", "known_error": "In our tests on over 100 crystals, our DFT code's and VASP's mean charges of an element differed by 0.01 e in the median, and by about 0.3 e at most, in perchlorates, where our DFT code's match a calculation with all the electrons."}, "notes": ["Sites are numbered by element in the order of the structure's list, and are given only where an element's atoms differ by 0.05 e or more.", "A Bader charge is not an oxidation state: in a salt it's usually smaller, and in an alloy it also counts how the atoms share the space.", "Our own script averages the atoms' charges, and gives any maximum of the density on a bond between two like atoms of a non-metal or metalloid to those atoms.", "The remaining notes are on the crystal's structure and ground state.", "Without a U, the gap in r²SCAN+rVV10 of a compound with moments on an open d shell can be several times too narrow.", "r²SCAN+rVV10 can choose the wrong magnetic order, or give one to a crystal that really has none."], "caution": "The crystal's structure or ground state is in some doubt; see the notes after the results.", "values": {"mean_charges_e": {"Mo": 2.06, "H": 0.05, "C": 0.18, "O": -1.09, "Cl": -0.59}, "charges_of_unlike_sites_e": {"H1": 0.09, "H2": 0.04, "H3": 0.05, "H4": 0.06, "H5": 0.03, "H6": 0.04, "H7": 0.09, "H8": 0.03, "H9": 0.07, "H10": 0.03, "C1": 0.38, "C2": -0.03, "C3": 0.37, "C4": -0.02}, "mean_basin_volumes_Å3": {"Mo": 11.7, "H": 6.2, "C": 8.8, "O": 10.6, "Cl": 30.7}}, "structure": {"cell": {"a": 7.528, "b": 11.042, "c": 9.773, "beta": 120.13}, "sites": [["Mo", "2a", 0, 0, 0], ["H", "4e", 0.038, 0.2497, 0.9117], ["H", "4e", 0.1206, 0.6559, 0.9415], ["H", "4e", 0.1258, 0.5574, 0.0867], ["H", "4e", 0.191, 0.7269, 0.2695], ["H", "4e", 0.3533, 0.6308, 0.1247], ["H", "4e", 0.3127, 0.1199, 0.5737], ["H", "4e", 0.445, 0.535, 0.6708], ["H", "4e", 0.4579, 0.59, 0.9276], ["H", "4e", 0.4743, 0.6896, 0.6407], ["H", "4e", 0.4738, 0.2412, 0.5927], ["C", "4e", 0.1272, 0.7408, 0.1429], ["C", "4e", 0.1871, 0.6416, 0.0684], ["C", "4e", 0.4228, 0.6266, 0.6995], ["C", "4e", 0.4732, 0.1467, 0.6248], ["O", "4e", 0.1981, 0.6396, 0.6233], ["Cl", "4e", 0.1964, 0.0441, 0.8772], ["Cl", "4e", 0.2012, 0.1343, 0.2119]], "relaxed_in": "r²SCAN+rVV10", "starting_structure": "a measured one from the Crystallography Open Database"}, "ground_state": {"method": "r²SCAN+rVV10", "program": "our DFT code", "energy_above_hull_meV_per_atom": 88, "magnetic_order": "ferromagnetic", "kind_of_order_is_decided_in_this_method": false}, "notes_on_the_results": {"notes": ["The remaining notes are on the crystal's structure and ground state.", "Its volume ends 7% smaller than in the measured structure from which it began. The calculation leaves out thermal and zero-point expansion.", "The magnetic order is undecided, since the lowest states are too close to rank with confidence. The spins lie 7.4 Å or more apart and hardly couple, so they would be paramagnetic at all but the lowest temperatures."]}, "run_times": {"this_property": ["Our DFT code, r²SCAN+rVV10 single point with Bader charges (70 atoms, 64 k-points, spin-polarised): 2.3 min on 16 vCPUs (Intel Xeon)."]}}